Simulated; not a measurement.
{"formula": "MnBPO4(OH)2", "space_group": "P3_221", "property": "band gap and magnetic moments under pressure", "method": {"name": "r²SCAN+U (U = 1.7 eV on Mn), from cells of slightly less and more volume with the shape and atoms relaxed, at 0 K", "program": "dft", "known_error": "In our tests of r²SCAN on nine mostly stiff crystals without moments, the gap's dE/d ln V was on average 1.0 eV from the measured one and its dE/dP 7 meV per GPa, though a soft crystal's error per GPa can be many times that, and those tests say nothing of a magnet's slopes."}, "notes": ["The remaining notes are on the crystal's structure and ground state.", "In our tests on oxides of divalent Mn or Ni, the gap in r²SCAN with a U was mostly too narrow, by up to 1.8 eV.", "r²SCAN+U can choose the wrong magnetic order, or give one to a crystal that really has none."], "caution": "Some of these results are doubtful; see the notes after them.", "structure": {"cell": {"a": 7.559, "c": 12.937}, "sites": [["Mn", "3a", 0.123, 0, "2/3"], ["Mn", "3b", 0.2557, 0, "1/6"], ["H", "6c", 0.024, 0.6262, 0.733], ["H", "6c", 0.285, 0.5995, 0.9291], ["B", "6c", 0.2404, 0.5483, 0.4621], ["P", "6c", 0.0881, 0.3334, 0.0986], ["O", "6c", 0.0137, 0.2248, 0.6657], ["O", "6c", 0.0453, 0.4571, 0.5173], ["O", "6c", 0.0773, 0.8658, 0.5101], ["O", "6c", 0.1544, 0.7507, 0.7249], ["O", "6c", 0.2087, 0.5852, 0.8659], ["O", "6c", 0.2454, 0.7146, 0.3975]], "relaxed_in": "r²SCAN+U (U = 1.7 eV on Mn)", "starting_structure": "a measured one from the Crystallography Open Database"}, "values": {"gap_slope_with_pressure_meV_per_GPa": 5.4, "gap_slope_with_log_volume_eV": -0.48, "least_direct_gap_slope_with_log_volume_eV": null, "log_moment_slope_with_log_volume": 0.04, "hydrostatic_bulk_modulus_GPa": 88.8}, "ground_state": {"method": "r²SCAN+U", "program": "dft", "energy_above_hull_meV_per_atom": 0, "band_gap_eV": 4.75, "magnetic_order": "ferrimagnetic"}, "notes_on_the_results": {"notes": ["With 2% less and more volume (steps of 0.02 in ln V), and the shape and atoms relaxed, in the same magnetic order, the pressure changes by +1.86 and −1.70 GPa, which is a bulk modulus of 88.8 GPa. Each 1% of volume changes a by 0.35% and c by 0.30%.", "The r²SCAN+U gap changes by +7 meV when squeezed and by −12 meV when stretched, so dE/d ln V is −0.48 eV and dE/dP is 5.4 meV per GPa. The two sides differ, so that slope is rough.", "The least direct gap changes by −42 meV when squeezed and by +19 meV when stretched. Those make no single slope. The squeezed side alone gives a dE/d ln V of 2.09 eV and the stretched side 0.97, and neither counts as a result.", "The integral of the spin density's size, which is 0.45 μB per atom, changes by −0.07% when squeezed and by +0.07% when stretched, so d ln m/d ln V is 0.04.", "A slope of under 1 eV in the volume is within the method's error, so even its sign is unsure.", "The remaining notes are on the crystal's structure and ground state.", "Its opposed Mn moments are equal, as in an antiferromagnet, and it counts as ferrimagnetic only because no symmetry relates their sites."]}, "run_times": {"this_property": ["r²SCAN+U relaxation in a fixed cell, 5 runs (66 atoms, 75 k-points, spin-polarised): from 75 s (5 steps) to 4.3 min (7 steps) on 16 vCPUs, summing to 13 min.", "r²SCAN+U single point with band energies, 3 runs (66 atoms, 75 k-points, bands at 16 k-points, spin-polarised): 62 to 74 s each on 16 vCPUs (Intel Xeon), summing to 3.5 min.", "Together these used 4.3 vCPU-hours."]}}